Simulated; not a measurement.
{"material": "SrSnO₃/BaTiO₃ on BaTiO₃(001)", "family": "junctions of perovskite oxides", "design": {"substrate": "BaTiO3", "face": "001", "first": "SrSnO3", "second": "BaTiO3"}, "junction": "SrSnO₃/BaTiO₃ on BaTiO₃(001)", "structure": "perovskite", "substrate": "BaTiO₃", "face": "(001)", "method": {"program": "dft", "version": "0.2.0 for most permittivities and relaxations of superlattices", "settings": "PAW at 520 eV. Each layer is relaxed in r²SCAN as a strained bulk crystal. Its band edges are those of a dielectric-dependent hybrid, which is PBE0 with its share of exact exchange set once to the inverse of the layer's electronic permittivity in r²SCAN. r²SCAN adds the shifts from a finer k-mesh and from spin–orbit coupling. The potentials at the atoms of an r²SCAN superlattice line up the two layers, whose middles are held while the interfaces relax, and the barriers are the mean of its two interfaces'."}, "check_against_measurements": {"summary": "The barrier for holes was compared with five measured junctions (Schafranek et al., 2011; Treske et al., 2015; Baniecki et al., 2017; Kim et al., 2019; Hoffmann et al., 2026), which are too few for a verdict. Two of the five are photoemission values that their authors think 0.3 and 0.4 eV too small, and two more junctions were left out since laboratories disagree. Its mean error was 0.58 eV in a value, more than the measured values' mean size of 0.34 eV, and 0.43 eV in a change between two junctions, which beats predicting no change (0.73 eV) only through one of the five. Two barriers calculated as 1.1 eV were measured as 0.16 and 0.30 eV, and one calculated as −0.54 eV as 0.15 eV. HSE06, which hadn't been chosen beforehand, did better on the same five, with 0.37 eV in a value and 0.16 eV in a change. The barrier for electrons did worse than predicting no change, with a mean error of 1.2 eV on six junctions, whose values were derived from valence offsets and gaps, or from tunnelling fits that their authors call underestimates (Kim et al., 2017 and 2019; Cho et al., 2021). Alloys and the gaps are unchecked.", "properties": {"barrier for holes": {"bar": "missed, with too few cases, an error in a change of 0.43 eV, against a bar of 0.35 and 0.73 for predicting no change, and an error in a value of 0.58 eV, against a bar of 0.17", "least_change_taken_as_resolved": "0.75 eV"}}, "failed": {"barrier for electrons": "an error in a change of 0.83 eV, against a bar of 0.13 and 0.27 for predicting no change"}}, "warnings": "An alloy is one small ordered cell, the interfaces are undoped, and the atoms don't vibrate. Whether a layer could be grown, or would relax its strain, separate or take another structure, is untested. Each bulk layer keeps a centre of inversion, so a ferroelectric is calculated unpolarised. The superlattice's free planes can polarise. In five junctions with a titanate, barring their moves in the plane changed the r²SCAN line-up by up to 0.05 eV. Relaxed in the DFT code's r²SCAN, eleven alloys' lattice constants lay from 0.1% below to 0.8% above the interpolated ones, so an alloy's strains can be out by that much. Two B cations in equal amounts are in rock-salt order, whose gap may be far from a random alloy's. The layers share an AO plane at one interface and a BO₂ plane at the other, and the barriers are the mean of the two. Those planes leave no charge even where the cations' valences differ, so any electron gas is left out.", "definitions": "The barrier for electrons is the second layer's conduction edge less the first's, and that for holes is the first's valence edge less the second's. Of the four methods, the last is the result, and the only one that the check against measurements speaks of. The substrate only sets the lattice in the plane. Strain is positive under tension, against a lattice that in an alloy is interpolated linearly between calculated ones.", "barriers_from_the_first_layer_into_the_second_eV": {"r²SCAN": {"electrons": -0.298, "holes": -0.343}, "HSE06": {"electrons": -0.069, "holes": -0.45}, "dielectric-dependent hybrid": {"electrons": -0.324, "holes": -0.971}, "that hybrid with spin–orbit coupling": {"electrons": -0.338, "holes": -0.978}}, "calculated_alignment": "straddling (type I)", "layers": [{"material": "SrSnO₃", "is_an_ordered_model_of_an_alloy": false, "strains_along_the_cell_vectors_in_the_plane_percent": [-1.29, -1.29], "principal_strains_in_the_plane_percent": [-1.29, -1.29], "strain_along_the_growth_percent": 1.04, "mean_bonds_A": {"Sn–O": 2.051}, "mean_B_O_B_angles_degrees": {"in the plane": 156.8, "across the plane": 160.4}, "electronic_permittivity_r2scan": 3.94, "share_of_exact_exchange": 0.253, "orbitals_of_the_edges_r2scan": {"valence": {"O 2p": 0.992, "Sr 4p": 0.005}, "conduction": {"O 2s": 0.244, "O 2p": 0.196, "Sn 5s": 0.459, "Sr 4s": 0.008, "Sr 5s": 0.093}}, "gap_eV": {"r²SCAN": 2.814, "HSE06": 3.741, "dielectric-dependent hybrid": 4.498, "that hybrid with spin–orbit coupling": 4.503}, "structure_before_relaxing_A": {"symbols": ["O", "O", "O", "O", "O", "O", "O", "O", "O", "O", "O", "O", "Sn", "Sn", "Sn", "Sn", "Sr", "Sr", "Sr", "Sr"], "cell": [[5.649, 0.0, 0.0], [0.0, 5.649, 0.0], [0.0, 0.0, 8.157452]], "positions": [[1.271025, 1.553475, -0.203925], [4.095525, 1.271025, 0.203925], [1.553475, 4.377975, -0.203925], [4.377975, 4.095525, 0.203925], [0.282466, 0.0, 2.039363], [2.542034, 2.8245, 2.039363], [1.271025, 1.553475, 4.282651], [4.095525, 1.271025, 3.874801], [1.553475, 4.377975, 4.282651], [4.377975, 4.095525, 3.874801], [-0.282466, 0.0, 6.118089], [3.106966, 2.8245, 6.118089], [0.0, 0.0, 0.0], [2.8245, 2.8245, 0.0], [0.0, 0.0, 4.078726], [2.8245, 2.8245, 4.078726], [2.8245, 0.0, 2.039363], [0.0, 2.8245, 2.039363], [2.8245, 0.0, 6.118089], [0.0, 2.8245, 6.118089]]}, "structure_after_relaxing_A": {"symbols": ["O", "O", "O", "O", "O", "O", "O", "O", "O", "O", "O", "O", "Sn", "Sn", "Sn", "Sn", "Sr", "Sr", "Sr", "Sr"], "cell": [[5.649, 0.0, 0.0], [0.0, 5.649, 0.0], [0.0, 0.0, 8.178366]], "positions": [[1.191267, 1.631858, 7.910606], [4.015767, 1.192642, 0.26776], [1.633233, 4.456358, 7.910606], [4.457733, 4.017142, 0.26776], [0.34697, 0.063915, 2.044591], [2.47753, 2.888415, 2.044591], [1.191267, 1.631858, 4.356943], [4.015767, 1.192642, 3.821423], [1.633233, 4.456358, 4.356943], [4.457733, 4.017142, 3.821423], [5.30203, -0.063915, 6.133774], [3.17147, 2.760585, 6.133774], [0.0, -0.0, -0.0], [2.8245, 2.8245, -0.0], [0.0, -0.0, 4.089183], [2.8245, 2.8245, 4.089183], [2.853223, -0.152339, 2.044591], [-0.028723, 2.672161, 2.044591], [2.795777, 0.152339, 6.133774], [0.028723, 2.976839, 6.133774]]}}, {"material": "BaTiO₃", "is_an_ordered_model_of_an_alloy": false, "strains_along_the_cell_vectors_in_the_plane_percent": [0.0, 0.0], "principal_strains_in_the_plane_percent": [0.0, 0.0], "strain_along_the_growth_percent": -0.01, "mean_bonds_A": {"Ti–O": 1.997}, "mean_B_O_B_angles_degrees": {"in the plane": 180.0, "across the plane": 180.0}, "electronic_permittivity_r2scan": 6.04, "share_of_exact_exchange": 0.165, "orbitals_of_the_edges_r2scan": {"valence": {"O 2p": 1.0}, "conduction": {"Ti 3d": 1.0}}, "gap_eV": {"r²SCAN": 2.173, "HSE06": 3.222, "dielectric-dependent hybrid": 3.203, "that hybrid with spin–orbit coupling": 3.187}, "structure_before_relaxing_A": {"symbols": ["O", "O", "O", "O", "O", "O", "O", "O", "O", "O", "O", "O", "Ti", "Ti", "Ti", "Ti", "Ba", "Ba", "Ba", "Ba"], "cell": [[5.649, 0.0, 0.0], [0.0, 5.649, 0.0], [0.0, 0.0, 7.988]], "positions": [[1.271025, 1.553475, -0.199722], [4.095525, 1.271025, 0.199722], [1.553475, 4.377975, -0.199722], [4.377975, 4.095525, 0.199722], [0.282418, 0.0, 1.997], [2.542082, 2.8245, 1.997], [1.271025, 1.553475, 4.193722], [4.095525, 1.271025, 3.794278], [1.553475, 4.377975, 4.193722], [4.377975, 4.095525, 3.794278], [-0.282418, 0.0, 5.991], [3.106918, 2.8245, 5.991], [0.0, 0.0, 0.0], [2.8245, 2.8245, 0.0], [0.0, 0.0, 3.994], [2.8245, 2.8245, 3.994], [2.8245, 0.0, 1.997], [0.0, 2.8245, 1.997], [2.8245, 0.0, 5.991], [0.0, 2.8245, 5.991]]}, "structure_after_relaxing_A": {"symbols": ["O", "O", "O", "O", "O", "O", "O", "O", "O", "O", "O", "O", "Ti", "Ti", "Ti", "Ti", "Ba", "Ba", "Ba", "Ba"], "cell": [[5.649, 0.0, 0.0], [0.0, 5.649, 0.0], [0.0, 0.0, 7.987592]], "positions": [[1.412402, 1.412211, 7.987475], [4.236902, 1.412289, 0.000116], [1.412098, 4.236711, 7.987475], [4.236598, 4.236789, 0.000116], [0.000198, -4.3e-05, 1.996898], [2.824302, 2.824457, 1.996898], [1.412402, 1.412211, 3.993912], [4.236902, 1.412289, 3.99368], [1.412098, 4.236711, 3.993912], [4.236598, 4.236789, 3.99368], [5.648802, 4.3e-05, 5.990694], [2.824698, 2.824543, 5.990694], [0.0, 0.0, -0.0], [2.8245, 2.8245, -0.0], [-0.0, 0.0, 3.993796], [2.8245, 2.8245, 3.993796], [2.824537, -9e-06, 1.996898], [-3.7e-05, 2.824491, 1.996898], [2.824463, 9e-06, 5.990694], [3.7e-05, 2.824509, 5.990694]]}}], "superlattice": {"thicknesses_A": {"BaTiO₃": 22.0, "SrSnO₃": 26.6}, "atoms_held": [1, 3, 6, 8, 11, 14, 17, 20, 23, 26, 29, 31, 34, 36, 39, 42, 45, 48, 51, 53, 56, 59, 63, 66, 70, 73, 76, 79, 82, 85, 89, 92, 95, 98, 102, 105, 108, 111, 115, 118], "structure_before_relaxing_A": {"symbols": ["O", "O", "O", "O", "O", "O", "O", "O", "O", "O", "O", "O", "O", "O", "O", "O", "O", "O", "O", "O", "O", "O", "O", "O", "O", "O", "O", "O", "O", "O", "O", "O", "O", "Ti", "Ti", "Ti", "Ti", "Ti", "Ti", "Ti", "Ti", "Ti", "Ti", "Ti", "Ba", "Ba", "Ba", "Ba", "Ba", "Ba", "Ba", "Ba", "Ba", "Ba", "Ba", "O", "O", "O", "O", "O", "O", "O", "O", "O", "O", "O", "O", "O", "O", "O", "O", "O", "O", "O", "O", "O", "O", "O", "O", "O", "O", "O", "O", "O", "O", "O", "O", "O", "O", "O", "O", "O", "O", "O", "Sn", "Sn", "Sn", "Sn", "Sn", "Sn", "Sn", "Sn", "Sn", "Sn", "Sn", "Sn", "Sn", "Sr", "Sr", "Sr", "Sr", "Sr", "Sr", "Sr", "Sr", "Sr", "Sr", "Sr", "Sr", "Sr"], "cell": [[5.649, 0.0, 0.0], [0.0, 5.649, 0.0], [0.0, 0.0, 48.545568]], "positions": [[1.412402, 1.412211, 48.545451], [1.412402, 1.412211, 7.987475], [1.412402, 1.412211, 15.975067], [4.236902, 1.412289, 7.987708], [4.236902, 1.412289, 15.9753], [1.412098, 4.236711, 48.545451], [1.412098, 4.236711, 7.987475], [1.412098, 4.236711, 15.975067], [4.236598, 4.236789, 7.987708], [4.236598, 4.236789, 15.9753], [0.000198, 5.648957, 1.996898], [0.000198, 5.648957, 9.98449], [0.000198, 5.648957, 17.972082], [2.824302, 2.824457, 1.996898], [2.824302, 2.824457, 9.98449], [2.824302, 2.824457, 17.972082], [1.412402, 1.412211, 3.993912], [1.412402, 1.412211, 11.981504], [1.412402, 1.412211, 19.969096], [4.236902, 1.412289, 3.99368], [4.236902, 1.412289, 11.981272], [4.236902, 1.412289, 19.968864], [1.412098, 4.236711, 3.993912], [1.412098, 4.236711, 11.981504], [1.412098, 4.236711, 19.969096], [4.236598, 4.236789, 3.99368], [4.236598, 4.236789, 11.981272], [4.236598, 4.236789, 19.968864], [5.648802, 4.3e-05, 5.990694], [5.648802, 4.3e-05, 13.978286], [2.824698, 2.824543, 5.990694], [2.824698, 2.824543, 13.978286], [2.824698, 2.824543, 21.965878], [-0.0, -0.0, 0.0], [-0.0, -0.0, 7.987592], [-0.0, -0.0, 15.975184], [2.8245, 2.8245, 7.987592], [2.8245, 2.8245, 15.975184], [-0.0, -0.0, 3.993796], [-0.0, -0.0, 11.981388], [-0.0, -0.0, 19.96898], [2.8245, 2.8245, 3.993796], [2.8245, 2.8245, 11.981388], [2.8245, 2.8245, 19.96898], [2.824537, 5.648991, 1.996898], [2.824537, 5.648991, 9.98449], [2.824537, 5.648991, 17.972082], [5.648963, 2.824491, 1.996898], [5.648963, 2.824491, 9.98449], [5.648963, 2.824491, 17.972082], [2.824463, 9e-06, 5.990694], [2.824463, 9e-06, 13.978286], [3.7e-05, 2.824509, 5.990694], [3.7e-05, 2.824509, 13.978286], [3.7e-05, 2.824509, 21.965878], [1.191267, 1.631858, 23.74271], [1.191267, 1.631858, 31.921076], [1.191267, 1.631858, 40.099442], [4.015767, 1.192642, 24.27823], [4.015767, 1.192642, 32.456596], [4.015767, 1.192642, 40.634962], [4.015767, 1.192642, 0.26776], [1.633233, 4.456358, 23.74271], [1.633233, 4.456358, 31.921076], [1.633233, 4.456358, 40.099442], [4.457733, 4.017142, 24.27823], [4.457733, 4.017142, 32.456596], [4.457733, 4.017142, 40.634962], [4.457733, 4.017142, 0.26776], [0.34697, 0.063915, 26.055061], [0.34697, 0.063915, 34.233427], [0.34697, 0.063915, 42.411793], [2.47753, 2.888415, 26.055061], [2.47753, 2.888415, 34.233427], [2.47753, 2.888415, 42.411793], [1.191267, 1.631858, 28.367413], [1.191267, 1.631858, 36.545779], [1.191267, 1.631858, 44.724145], [4.015767, 1.192642, 27.831893], [4.015767, 1.192642, 36.010259], [4.015767, 1.192642, 44.188625], [1.633233, 4.456358, 28.367413], [1.633233, 4.456358, 36.545779], [1.633233, 4.456358, 44.724145], [4.457733, 4.017142, 27.831893], [4.457733, 4.017142, 36.010259], [4.457733, 4.017142, 44.188625], [5.30203, 5.585085, 21.965878], [5.30203, 5.585085, 30.144244], [5.30203, 5.585085, 38.32261], [5.30203, 5.585085, 46.500976], [3.17147, 2.760585, 30.144244], [3.17147, 2.760585, 38.32261], [3.17147, 2.760585, 46.500976], [-0.0, -0.0, 24.01047], [-0.0, -0.0, 32.188836], [-0.0, -0.0, 40.367202], [2.8245, 2.8245, 24.01047], [2.8245, 2.8245, 32.188836], [2.8245, 2.8245, 40.367202], [2.8245, 2.8245, 0.0], [-0.0, -0.0, 28.099653], [-0.0, -0.0, 36.278019], [-0.0, -0.0, 44.456385], [2.8245, 2.8245, 28.099653], [2.8245, 2.8245, 36.278019], [2.8245, 2.8245, 44.456385], [2.853223, 5.496661, 26.055061], [2.853223, 5.496661, 34.233427], [2.853223, 5.496661, 42.411793], [5.620277, 2.672161, 26.055061], [5.620277, 2.672161, 34.233427], [5.620277, 2.672161, 42.411793], [2.795777, 0.152339, 21.965878], [2.795777, 0.152339, 30.144244], [2.795777, 0.152339, 38.32261], [2.795777, 0.152339, 46.500976], [0.028723, 2.976839, 30.144244], [0.028723, 2.976839, 38.32261], [0.028723, 2.976839, 46.500976]]}, "structure_after_relaxing_A": {"symbols": ["O", "O", "O", "O", "O", "O", "O", "O", "O", "O", "O", "O", "O", "O", "O", "O", "O", "O", "O", "O", "O", "O", "O", "O", "O", "O", "O", "O", "O", "O", "O", "O", "O", "Ti", "Ti", "Ti", "Ti", "Ti", "Ti", "Ti", "Ti", "Ti", "Ti", "Ti", "Ba", "Ba", "Ba", "Ba", "Ba", "Ba", "Ba", "Ba", "Ba", "Ba", "Ba", "O", "O", "O", "O", "O", "O", "O", "O", "O", "O", "O", "O", "O", "O", "O", "O", "O", "O", "O", "O", "O", "O", "O", "O", "O", "O", "O", "O", "O", "O", "O", "O", "O", "O", "O", "O", "O", "O", "O", "Sn", "Sn", "Sn", "Sn", "Sn", "Sn", "Sn", "Sn", "Sn", "Sn", "Sn", "Sn", "Sn", "Sr", "Sr", "Sr", "Sr", "Sr", "Sr", "Sr", "Sr", "Sr", "Sr", "Sr", "Sr", "Sr"], "cell": [[5.649, 0.0, 0.0], [0.0, 5.649, 0.0], [0.0, 0.0, 48.545568]], "positions": [[1.392534, 1.371659, 48.369734], [1.412402, 1.412211, 7.987475], [1.465747, 1.432567, 15.975088], [4.236902, 1.412289, 7.987708], [4.294097, 1.394257, 15.985267], [1.371862, 4.268387, 48.367887], [1.412098, 4.236711, 7.987475], [1.467069, 4.220464, 15.972399], [4.236598, 4.236789, 7.987708], [4.294508, 4.255839, 15.983518], [0.04582, 5.63899, 2.002894], [0.000198, 5.648957, 9.98449], [0.019237, 5.645721, 17.978677], [2.777949, 2.808955, 2.021347], [2.824302, 2.824457, 9.98449], [2.808778, 2.829179, 17.970591], [1.394377, 1.366772, 4.008093], [1.412402, 1.412211, 11.981504], [1.381266, 1.373552, 20.013526], [4.257795, 1.362702, 3.978918], [4.236902, 1.412289, 11.981272], [4.193665, 1.434067, 19.934429], [1.432612, 4.189494, 4.009949], [1.412098, 4.236711, 11.981504], [1.370026, 4.265442, 20.022098], [4.213978, 4.185058, 3.981246], [4.236598, 4.236789, 11.981272], [4.162616, 4.241618, 19.956109], [5.644201, -0.01125, 6.008362], [5.648802, 4.3e-05, 13.978286], [2.829615, 2.813269, 5.990819], [2.824698, 2.824543, 13.978286], [2.896522, 2.775969, 21.926995], [-0.029018, 0.017868, -0.097926], [0.0, 0.0, 7.987592], [-0.095178, 0.001385, 15.976701], [2.8245, 2.8245, 7.987592], [2.724943, 2.827017, 15.979324], [0.006337, 0.108015, 3.96318], [0.0, 0.0, 11.981388], [0.091696, 0.011675, 19.976619], [2.818076, 2.931296, 4.016644], [2.8245, 2.8245, 11.981388], [2.932947, 2.835192, 19.975323], [2.823125, 5.672233, 1.999596], [2.824537, 5.648991, 9.98449], [2.82405, 5.653458, 17.969396], [5.646228, 2.855633, 2.000375], [5.648963, 2.824491, 9.98449], [5.651777, 2.828809, 17.972163], [2.826577, 0.020016, 6.003797], [2.824463, 9e-06, 13.978286], [-0.00201, 2.842584, 6.003662], [3.7e-05, 2.824509, 13.978286], [0.025621, 2.847111, 21.927712], [1.192627, 1.626602, 23.946113], [1.191267, 1.631858, 31.921076], [1.187989, 1.633196, 40.107795], [4.016221, 1.171831, 24.153611], [4.015767, 1.192642, 32.456596], [4.010754, 1.185515, 40.629005], [4.297159, 1.400898, 0.005048], [1.689094, 4.492854, 23.801709], [1.633233, 4.456358, 31.921076], [1.636453, 4.457387, 40.106608], [4.467478, 4.002331, 24.210714], [4.457733, 4.017142, 32.456596], [4.462289, 4.009704, 40.628458], [4.258715, 4.295832, 0.002391], [0.286379, 0.013642, 26.066752], [0.34697, 0.063915, 34.233427], [0.320601, 0.051327, 42.40763], [2.542332, 2.901771, 26.065849], [2.47753, 2.888415, 34.233427], [2.504227, 2.878576, 42.405503], [1.182974, 1.640875, 28.336484], [1.191267, 1.631858, 36.545779], [1.143131, 1.665156, 44.667105], [4.004699, 1.180024, 27.843712], [4.015767, 1.192642, 36.010259], [3.985437, 1.145903, 44.254234], [1.641956, 4.46376, 28.360771], [1.633233, 4.456358, 36.545779], [1.675177, 4.487618, 44.674041], [4.477918, 3.996649, 27.883174], [4.457733, 4.017142, 36.010259], [4.487443, 3.976479, 44.259311], [5.490598, 5.653624, 21.926473], [5.309316, 5.594783, 30.150311], [5.30203, 5.585085, 38.32261], [5.449232, 5.625594, 46.520027], [3.163984, 2.75255, 30.150436], [3.17147, 2.760585, 38.32261], [3.066283, 2.781804, 46.475052], [0.023382, -0.020104, 24.015653], [0.0, 0.0, 32.188836], [-0.003166, -0.002418, 40.363456], [2.819159, 2.814586, 24.018595], [2.8245, 2.8245, 32.188836], [2.827845, 2.822248, 40.361104], [2.826494, 2.837118, -0.044982], [-0.005525, -0.003295, 28.108604], [0.0, 0.0, 36.278019], [0.012393, -0.015058, 44.45313], [2.832305, 2.827944, 28.108643], [2.8245, 2.8245, 36.278019], [2.810895, 2.807379, 44.443641], [2.837887, 5.526739, 26.028168], [2.853223, 5.496661, 34.233427], [2.847655, 5.495842, 42.415549], [5.637084, 2.685699, 26.072898], [5.620277, 2.672161, 34.233427], [5.624667, 2.671681, 42.417137], [2.866424, 0.039935, 21.871158], [2.798326, 0.150532, 30.143145], [2.795777, 0.152339, 38.32261], [2.830503, 0.054313, 46.544619], [0.028947, 2.973831, 30.142096], [0.028723, 2.976839, 38.32261], [-0.005215, 2.883744, 46.545322]]}}, "run_times": ["r²SCAN relaxation of a strained layer in the DFT code, 4 runs (20 atoms): 22 to 90 s each on 16 vCPUs (AMD EPYC, Intel Xeon).", "r²SCAN bands and permittivity of a strained layer in the DFT code, 2 runs (20 atoms): 52 to 106 s each on 16 vCPUs (AMD EPYC, Intel Xeon).", "r²SCAN, HSE06, dielectric-dependent hybrid and spin–orbit levels of a strained layer in the DFT code, 2 runs (20 atoms): 101 to 122 s each on 16 vCPUs (AMD EPYC).", "r²SCAN relaxation of the superlattice (120 atoms): 263 s on 16 vCPUs (AMD EPYC)."]}